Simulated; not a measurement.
{"subject": "A step of wet etching: the Sc–N bond of Sc(OH)F(H₂O)–NHSc(OH)₂(H₂O), attacked in water by H₂O₂, keeping its O–O bond, with 3 further water molecules", "context": "The cluster is a free molecule that stands for one site of ScN, with no lattice to hold it. A metal starts with at most four neighbours here, fewer than it has in many solids, and so may react far more easily than its film. Its levels include its uptake of water, which is taken to be fast, so they aren't like for like with a nonmetal's. It can take up only the case's own few waters, which it shares with any second metal, so it may still have too few. The etchant is met in peroxide baths. Clusters and etchants are crossed systematically, so this needn't be a workable etch, and one step's rate isn't a film's etch rate.", "cluster_smiles": "[OH][Sc]([OH])(<-[OH2])[NH:2][Sc:1]([OH])(<-[OH2])[F]", "etchant_smiles": "[OH:3]O", "numbered_atoms": "1 is the centre, 2 leaves it, and 3 or an atom like it attacks. Protons on N, O, S and halogens are free to move, so the names are of the starting forms.", "total_charge": 0, "method": {"search": "A learned potential (OrbMol-v2), with a correction for the solvent that we fitted to DFT, searched at random for the complexes, intermediates and saddles, with protons passing directly or by way of the other molecules. It kept only paths on which the named etchant breaks the named bond, though a water may bind the centre too, and which leave the cluster's other bonds whole. So an attack by another of the molecules, on another bond or on a capping group may be faster. It also left out structures with a further bridge to a metal, which can be much lower. Most of that search ran on a quicker network that we taught to copy the potential, which then refined the lowest. A second search tried more of the waters on each metal, and other ways of sharing them and their protons, at the minima and saddles of the likelier paths, and a third did so again at those that then seemed to decide the barrier. DFT converged those that seemed clearly lower, and ωB97M-V chose among them. B3LYP-D4 binds each of a metal's ligands about 10 kJ/mol more weakly than ωB97M-V. That, and its liking for H₃O⁺, were then allowed for in choosing those forms, the paths and the side wells. All structures are closed shells, so no path by way of radicals, or of the solid's own electrons and holes, was searched.", "structures_and_vibrations": "B3LYP-D4 in PySCF, in a C-PCM continuum of water with SMD's radii (but at least 2 Å for metals), then converged the lowest candidates, followed each saddle downhill to both its ends by relaxations in short steps, and gave the vibrations, by differences of its forces. Its basis is def2-SVP on H to F, and def2-TZVP on heavier atoms without the main groups' f functions, with diffuse functions on N, chalcogens and halogens. Every structure, vibration and energy here is from DFT or beyond. ", "energies": "Final energies are single points by PySCF, in the def2-TZVPD basis with density fitting, in SMD's continuum of water at 25 °C, with SMD18's radii for Br and I and at least 2 Å for each metal. Elements past Kr have def2's scalar-relativistic core potentials, and there is no other relativity, no spin–orbit coupling and no counterpoise correction. The second continuum is C-PCM, with 1.2 times the van der Waals radii (1.32 Å for H, and at least 2.4 Å for metals) and no surface tensions. The values in a vacuum are on the same structures. There most ions with two or more negative charges don't bind their last electrons, which only the basis holds in. CCSD(T) is a composite estimate of its basis limit in a vacuum, with ωB97M-V's solvation energy added: Hartree–Fock in quadruple zeta, MP2's correlation extrapolated from triple and quadruple zeta (both by PySCF), and Psi4's DLPNO-CCSD(T) less its local MP2 in triple zeta, with its normal cut-offs, but for a tight one on pairs and looser ones on triples. The bases are jun-cc-pV(n+d)Z for H, B to F and Al to Cl, cc-pwCVnZ for the d block, and aug-cc-pwCVnZ less its highest diffuse shell for the heavier p block, with core potentials from Cu on. The d block's outer cores and the heavier p block's d shells are correlated, and other cores are frozen. On 14 small reactions of ours, the local approximation was 0.014 eV (0.6% of their mean size) from canonical CCSD(T) on average, and at most 0.04 eV (3%), and bound every complex a little too weakly.", "charges_and_bond_orders": "Charges, Wiberg's bond orders (both in intrinsic atomic orbitals) and frontier levels are ωB97M-V's in SMD. Atoms are numbered by their lines in that point's own structure, and angles are in degrees.", "free_energies": "A free energy adds to each method's energy the zero-point and thermal terms of a rigid rotor and harmonic oscillator, with Grimme's free-rotor entropy for soft modes, at 1 mol/L. Each state is the lowest arrangement that was found for it, with no symmetry number or entropy of conformers, so values are for one bond. Changes of conformer and of hydrogen bonds, the moves of protons away from an intermediate's centre or within the reactants' and products' complexes, and a metal's uptake of water are all taken to be fast.", "barriers_and_rates": "The barrier is the largest rise in free energy along the path, from the separate reactants, their complex, or any intermediate that is reached before that rise's top. B3LYP-D4, with estimated thermal terms, judges which minima off the path are so reached. But where such a minimum seemed deep enough to raise the barrier, and its way in lay within about 30 kJ/mol of that top, ωB97M-V at 25 °C settles it for all methods. Every method's barrier is along the path that is lowest by ωB97M-V, which needn't be its own lowest. Rates are Eyring's, with no tunnelling or recrossing. The continuum is that of pure water at 25 °C at every temperature, which is a rough stand-in for a hot or concentrated bath, and its own entropy is counted in the energy. Bringing molecules together costs a gas's entropy here, so a barrier from the separate reactants probably grows too fast with temperature, by roughly 15 kJ/mol in 100 K, and these rates give no reliable activation energy."}, "known_errors": "These calculations missed their check against measurements, in every method. On 31 measured rates of molecules in water, ωB97M-V's barriers are 13 kJ/mol (17%) off on average, which is over a hundredfold in rate. It orders 49 of 53 clearly different pairs of molecules' rates rightly, but its differences are about as far off as the measured ones are large. Against 19 etch rates of Si, Ge and their compounds, each taken as one site's barrier, it's 27 kJ/mol (30%) off, and orders only 16 of 21 clear pairs rightly, so it doesn't predict selectivities. Its 22 activation energies are 30 kJ/mol (51%) too low on average. No molecule tested an oxidation, fluoride's attack on Si, or any bond of Si or Ge but Si–O, and nothing tested HfO₂, ZrO₂, a low-k film or any III–V compound but AlN. For metals, ωB97M-V's barriers are 15 kJ/mol (29%) too low on average for eight exchanges on dissolved Al and Ga. Against nine etch rates of metals' oxides they are 44 (54%) too low, and order only 8 of 14 clear pairs rightly. In our own tests, three new searches in place of the one, with an earlier and less thorough way of following them up, moved 102 barriers by 4 kJ/mol (6%) on average, 13 of them by over 10, and by at most 26. Converging and vibrating the structures again in a triple-zeta basis on every atom moved 21 smaller cases' barriers by 1.2 kJ/mol (1.4%) on average, and by at most 4. The forces leave out the grid's response. Adding it, on a finer grid, moved 34 structures' free energies by 0.3 kJ/mol on average (0.4% of a typical barrier), and by at most 3.", "separate_reactants": {"about": "The zero of every level is the cluster alone at 1 mol/L, and the etchant together with its waters at 1 mol/L, each in the continuum. The cluster's form has NH₂(Sc)(Sc) and OH(Sc) in place of the named form's NH(Sc)(Sc) and OH₂(Sc), since none was found that is clearly lower by ωB97M-V. Its metal has taken up no more water there, so the other levels include any that it then binds.", "cluster": {"centre": "Sc6", "centre's_charge": 1.5, "centre's_neighbours": [{"atoms": "Sc6–N5", "group": "NH₂(Sc), which leaves", "length_ang": 2.169, "bond_order": 0.47, "charge": -1.04, "hydrogen_bonds_accepted": 0}, {"atoms": "Sc6–O7", "group": "OH", "length_ang": 1.941, "bond_order": 0.81, "charge": -0.92, "hydrogen_bonds_accepted": 0, "angle_from_the_leaving_atom": 107}, {"atoms": "Sc6–O8", "group": "OH", "length_ang": 2.007, "bond_order": 0.61, "charge": -0.88, "hydrogen_bonds_accepted": 1, "angle_from_the_leaving_atom": 104}, {"atoms": "Sc6–F9", "group": "F", "length_ang": 1.923, "bond_order": 0.66, "charge": -0.62, "hydrogen_bonds_accepted": 0, "angle_from_the_leaving_atom": 109}], "highest_filled_eV": -10.675, "lowest_empty_eV": 0.479}, "etchant_with_its_waters": {"molecules": "H₂O₂ + 3 H₂O", "highest_filled_eV": -10.452}}, "mechanism": "binding first: the metal takes a new group, beside its waters or in place of one, and the bond breaks afterwards", "lowest_path_found": [{"point": "the reactants' complex", "molecules": "Sc₂H₁₄NO₈F + H₂O₂", "free_energy_at_25_C_kJ_per_mol": {"ωB97M-V": -75.1, "PBE0-D3(BJ)": -61.4, "r²SCAN-D4": -79.8, "LC-ωPBE-D3(BJ)": -66.5, "ωB97M-V in C-PCM": -93.2}, "energy_without_thermal_terms_by_ωB97M-V_kJ_per_mol": -159.5, "centre": "Sc6", "centre's_charge": 1.44, "centre's_neighbours": [{"atoms": "Sc6–N5", "group": "NH₂(Sc), which leaves", "length_ang": 2.166, "bond_order": 0.5, "charge": -1.01, "hydrogen_bonds_accepted": 0}, {"atoms": "Sc6–O7", "group": "OH", "length_ang": 2.035, "bond_order": 0.61, "charge": -0.89, "hydrogen_bonds_accepted": 1, "angle_from_the_leaving_atom": 90}, {"atoms": "Sc6–O8", "group": "OH", "length_ang": 2.042, "bond_order": 0.53, "charge": -0.86, "hydrogen_bonds_accepted": 2, "angle_from_the_leaving_atom": 108}, {"atoms": "Sc6–F9", "group": "F", "length_ang": 1.937, "bond_order": 0.65, "charge": -0.62, "hydrogen_bonds_accepted": 0, "angle_from_the_leaving_atom": 121}, {"atoms": "Sc6–O13", "group": "OH₂", "length_ang": 2.266, "bond_order": 0.28, "charge": -0.73, "hydrogen_bonds_accepted": 0, "angle_from_the_leaving_atom": 86}]}, {"point": "saddle 1", "what": "Between the two ends of its descents, Sc6–O10 forms and H25 moves from O10 to O12.", "unstable_mode_per_cm": "110i", "that_mode_mostly_changes": ["Sc6–O10"], "free_energy_at_25_C_kJ_per_mol": {"ωB97M-V": -44.6, "PBE0-D3(BJ)": -27.9, "r²SCAN-D4": -52.6, "LC-ωPBE-D3(BJ)": -35.0, "ωB97M-V in C-PCM": -63.5}, "energy_without_thermal_terms_by_ωB97M-V_kJ_per_mol": -128.2, "centre": "Sc6", "centre's_charge": 1.45, "centre's_neighbours": [{"atoms": "Sc6–N5", "group": "NH₂(Sc), which leaves", "length_ang": 2.162, "bond_order": 0.5, "charge": -1.01, "hydrogen_bonds_accepted": 0}, {"atoms": "Sc6–O7", "group": "OH₂", "length_ang": 2.224, "bond_order": 0.34, "charge": -0.73, "hydrogen_bonds_accepted": 0, "angle_from_the_leaving_atom": 82}, {"atoms": "Sc6–O8", "group": "OH", "length_ang": 2.014, "bond_order": 0.59, "charge": -0.87, "hydrogen_bonds_accepted": 2, "angle_from_the_leaving_atom": 118}, {"atoms": "Sc6–F9", "group": "F", "length_ang": 1.934, "bond_order": 0.66, "charge": -0.61, "hydrogen_bonds_accepted": 0, "angle_from_the_leaving_atom": 120}, {"atoms": "Sc6–O10", "group": "O(O)", "length_ang": 2.712, "bond_order": 0.14, "charge": -0.55, "hydrogen_bonds_accepted": 2, "angle_from_the_leaving_atom": 73}, {"atoms": "Sc6–O12", "group": "OH₂", "length_ang": 2.217, "bond_order": 0.33, "charge": -0.75, "hydrogen_bonds_accepted": 0, "angle_from_the_leaving_atom": 100}], "other_changing_bonds": [{"atoms": "O10–H25", "length_ang": 1.544, "bond_order": 0.17}, {"atoms": "O12–H25", "length_ang": 1.022, "bond_order": 0.65}]}, {"point": "intermediate 1", "what": "an intermediate with the bond whole, and a new group other than water on the metal", "molecules": "Sc₂H₁₄NO₉F + H₂O", "free_energy_at_25_C_kJ_per_mol": {"ωB97M-V": -94.7, "PBE0-D3(BJ)": -75.1, "r²SCAN-D4": -99.5, "LC-ωPBE-D3(BJ)": -83.1, "ωB97M-V in C-PCM": -115.7}, "energy_without_thermal_terms_by_ωB97M-V_kJ_per_mol": -170.7, "centre": "Sc6", "centre's_charge": 1.39, "centre's_neighbours": [{"atoms": "Sc6–N5", "group": "NH₂(Sc), which leaves", "length_ang": 2.197, "bond_order": 0.47, "charge": -0.99, "hydrogen_bonds_accepted": 0}, {"atoms": "Sc6–O7", "group": "OH", "length_ang": 2.078, "bond_order": 0.47, "charge": -0.87, "hydrogen_bonds_accepted": 2, "angle_from_the_leaving_atom": 89}, {"atoms": "Sc6–O8", "group": "OH₂", "length_ang": 2.304, "bond_order": 0.26, "charge": -0.71, "hydrogen_bonds_accepted": 0, "angle_from_the_leaving_atom": 172}, {"atoms": "Sc6–F9", "group": "F", "length_ang": 1.945, "bond_order": 0.64, "charge": -0.63, "hydrogen_bonds_accepted": 0, "angle_from_the_leaving_atom": 99}, {"atoms": "Sc6–O10", "group": "OH(O)", "length_ang": 2.212, "bond_order": 0.27, "charge": -0.46, "hydrogen_bonds_accepted": 0, "angle_from_the_leaving_atom": 94}, {"atoms": "Sc6–O11", "group": "O(O)", "length_ang": 2.039, "bond_order": 0.54, "charge": -0.59, "hydrogen_bonds_accepted": 0, "angle_from_the_leaving_atom": 94}]}, {"point": "saddle 2", "what": "Between the two ends of its descents, Sc6–N5 breaks and H21 moves from O8 to N5.", "unstable_mode_per_cm": "258i", "that_mode_mostly_changes": ["N5–H21"], "free_energy_at_25_C_kJ_per_mol": {"ωB97M-V": -41.3, "PBE0-D3(BJ)": -33.3, "r²SCAN-D4": -60.9, "LC-ωPBE-D3(BJ)": -32.2, "ωB97M-V in C-PCM": -64.8}, "energy_without_thermal_terms_by_ωB97M-V_kJ_per_mol": -114.4, "centre": "Sc6", "centre's_charge": 1.43, "centre's_neighbours": [{"atoms": "Sc6–N5", "group": "NH₂(Sc), which leaves", "length_ang": 2.827, "bond_order": 0.13, "charge": -1.0, "hydrogen_bonds_accepted": 1}, {"atoms": "Sc6–O8", "group": "OH₂", "length_ang": 2.171, "bond_order": 0.33, "charge": -0.78, "hydrogen_bonds_accepted": 0, "angle_from_the_leaving_atom": 60}, {"atoms": "Sc6–F9", "group": "F", "length_ang": 1.914, "bond_order": 0.7, "charge": -0.6, "hydrogen_bonds_accepted": 0, "angle_from_the_leaving_atom": 157}, {"atoms": "Sc6–O10", "group": "O(O)", "length_ang": 2.037, "bond_order": 0.5, "charge": -0.54, "hydrogen_bonds_accepted": 1, "angle_from_the_leaving_atom": 98}, {"atoms": "Sc6–O11", "group": "OH(O)", "length_ang": 2.168, "bond_order": 0.31, "charge": -0.44, "hydrogen_bonds_accepted": 0, "angle_from_the_leaving_atom": 86}, {"atoms": "Sc6–O13", "group": "OH", "length_ang": 2.001, "bond_order": 0.65, "charge": -0.89, "hydrogen_bonds_accepted": 1, "angle_from_the_leaving_atom": 78}], "other_changing_bonds": [{"atoms": "N5–H21", "length_ang": 1.538, "bond_order": 0.24}, {"atoms": "O8–H21", "length_ang": 1.07, "bond_order": 0.58}]}, {"point": "the products' complex", "molecules": "ScH₁₁NO₅⁺ + ScH₅O₅F⁻", "free_energy_at_25_C_kJ_per_mol": {"ωB97M-V": -152.0, "PBE0-D3(BJ)": -133.4, "r²SCAN-D4": -163.8, "LC-ωPBE-D3(BJ)": -141.7, "ωB97M-V in C-PCM": -173.2}, "energy_without_thermal_terms_by_ωB97M-V_kJ_per_mol": -215.9, "centre": "Sc6", "centre's_charge": 1.39, "centre's_neighbours": [{"atoms": "Sc6–N5", "group": "NH₃(Sc), which leaves", "length_ang": 6.266, "bond_order": 0, "charge": -0.81, "hydrogen_bonds_accepted": 0}, {"atoms": "Sc6–O7", "group": "OH₂", "length_ang": 2.275, "bond_order": 0.28, "charge": -0.71, "hydrogen_bonds_accepted": 0}, {"atoms": "Sc6–O8", "group": "OH", "length_ang": 2.036, "bond_order": 0.56, "charge": -0.9, "hydrogen_bonds_accepted": 1}, {"atoms": "Sc6–F9", "group": "F", "length_ang": 1.959, "bond_order": 0.6, "charge": -0.65, "hydrogen_bonds_accepted": 0}, {"atoms": "Sc6–O10", "group": "O(O)", "length_ang": 2.035, "bond_order": 0.5, "charge": -0.56, "hydrogen_bonds_accepted": 1}, {"atoms": "Sc6–O11", "group": "O(O)", "length_ang": 2.029, "bond_order": 0.51, "charge": -0.56, "hydrogen_bonds_accepted": 1}, {"atoms": "Sc6–O14", "group": "OH₂", "length_ang": 2.277, "bond_order": 0.27, "charge": -0.71, "hydrogen_bonds_accepted": 0}]}], "barrier": {"at_25_C_kJ_per_mol": {"ωB97M-V": 54.7, "PBE0-D3(BJ)": 45.6, "r²SCAN-D4": 45.2, "LC-ωPBE-D3(BJ)": 52.6, "ωB97M-V in C-PCM": 51.7}, "range_over_the_methods_kJ_per_mol": 9.5, "that_range_as_percent_of_ωB97M-V's_barrier": 17, "by_ωB97M-V_it_runs": "from intermediate 3, a side well that is reached more easily than that top, to saddle 2", "its_parts_by_ωB97M-V_kJ_per_mol": {"energy_in_a_vacuum": 15.1, "the_continuum": 40.2, "zero_point_energy": -4.1, "thermal_enthalpy": -3.8, "minus_T_times_entropy": 7.3}, "the_same_rise_by_the_structures'_B3LYP-D4_kJ_per_mol": 54.4}, "rates": [{"celsius": 25, "barrier_by_ωB97M-V_kJ_per_mol": 54.7, "log10_of_the_rate_per_second_with_1_mol_per_L_of_etchant": {"ωB97M-V": 3.2, "PBE0-D3(BJ)": 4.8, "r²SCAN-D4": 4.9, "LC-ωPBE-D3(BJ)": 3.6, "ωB97M-V in C-PCM": 3.7}}, {"celsius": 80, "barrier_by_ωB97M-V_kJ_per_mol": 55.9, "log10_of_the_rate_per_second_with_1_mol_per_L_of_etchant": {"ωB97M-V": 4.6, "PBE0-D3(BJ)": 6.0, "r²SCAN-D4": 6.0, "LC-ωPBE-D3(BJ)": 4.9, "ωB97M-V in C-PCM": 5.1}}], "another_path": {"mechanism": "binding first: the metal takes a new group, beside its waters or in place of one, and the bond breaks afterwards", "points": ["the reactants' complex", {"point": "saddle 3", "what": "Between the two ends of its descents, Sc6–O10 forms.", "unstable_mode_per_cm": "92i", "that_mode_mostly_changes": ["Sc6–O10"], "free_energy_at_25_C_kJ_per_mol": {"ωB97M-V": -62.0, "PBE0-D3(BJ)": -40.0, "r²SCAN-D4": -64.0, "LC-ωPBE-D3(BJ)": -49.1, "ωB97M-V in C-PCM": -86.6}, "energy_without_thermal_terms_by_ωB97M-V_kJ_per_mol": -147.5, "centre": "Sc6", "centre's_charge": 1.41, "centre's_neighbours": [{"atoms": "Sc6–N5", "group": "NH₂(Sc), which leaves", "length_ang": 2.2, "bond_order": 0.45, "charge": -1.01, "hydrogen_bonds_accepted": 0}, {"atoms": "Sc6–O7", "group": "OH", "length_ang": 2.059, "bond_order": 0.55, "charge": -0.87, "hydrogen_bonds_accepted": 2, "angle_from_the_leaving_atom": 88}, {"atoms": "Sc6–O8", "group": "OH", "length_ang": 2.044, "bond_order": 0.57, "charge": -0.91, "hydrogen_bonds_accepted": 1, "angle_from_the_leaving_atom": 138}, {"atoms": "Sc6–F9", "group": "F", "length_ang": 1.927, "bond_order": 0.67, "charge": -0.61, "hydrogen_bonds_accepted": 0, "angle_from_the_leaving_atom": 111}, {"atoms": "Sc6–O10", "group": "OH(O)", "length_ang": 2.861, "bond_order": 0.1, "charge": -0.44, "hydrogen_bonds_accepted": 0, "angle_from_the_leaving_atom": 72}, {"atoms": "Sc6–O12", "group": "OH₂", "length_ang": 2.287, "bond_order": 0.27, "charge": -0.71, "hydrogen_bonds_accepted": 0, "angle_from_the_leaving_atom": 88}]}, {"point": "intermediate 2", "what": "an intermediate with the bond whole, and a new group other than water on the metal", "molecules": "Sc₂H₁₄NO₉F + H₂O", "free_energy_at_25_C_kJ_per_mol": {"ωB97M-V": -77.2, "PBE0-D3(BJ)": -64.1, "r²SCAN-D4": -82.9, "LC-ωPBE-D3(BJ)": -69.4, "ωB97M-V in C-PCM": -101.6}, "energy_without_thermal_terms_by_ωB97M-V_kJ_per_mol": -153.7, "centre": "Sc6", "centre's_charge": 1.41, "centre's_neighbours": [{"atoms": "Sc6–N5", "group": "NH₂(Sc), which leaves", "length_ang": 2.188, "bond_order": 0.48, "charge": -1.01, "hydrogen_bonds_accepted": 0}, {"atoms": "Sc6–O7", "group": "OH₂", "length_ang": 2.266, "bond_order": 0.29, "charge": -0.7, "hydrogen_bonds_accepted": 0, "angle_from_the_leaving_atom": 167}, {"atoms": "Sc6–O8", "group": "OH", "length_ang": 2.036, "bond_order": 0.57, "charge": -0.86, "hydrogen_bonds_accepted": 2, "angle_from_the_leaving_atom": 95}, {"atoms": "Sc6–F9", "group": "F", "length_ang": 1.928, "bond_order": 0.67, "charge": -0.61, "hydrogen_bonds_accepted": 0, "angle_from_the_leaving_atom": 99}, {"atoms": "Sc6–O10", "group": "OH(O)", "length_ang": 2.319, "bond_order": 0.25, "charge": -0.42, "hydrogen_bonds_accepted": 0, "angle_from_the_leaving_atom": 98}, {"atoms": "Sc6–O13", "group": "OH₂", "length_ang": 2.192, "bond_order": 0.34, "charge": -0.74, "hydrogen_bonds_accepted": 0, "angle_from_the_leaving_atom": 83}]}, {"point": "saddle 4", "what": "Between the two ends of its descents, H18 moves from O10 to O4.", "unstable_mode_per_cm": "626i", "that_mode_mostly_changes": ["O10–H18", "O4–H18"], "free_energy_at_25_C_kJ_per_mol": {"ωB97M-V": -77.4, "PBE0-D3(BJ)": -66.0, "r²SCAN-D4": -87.0, "LC-ωPBE-D3(BJ)": -70.9, "ωB97M-V in C-PCM": -101.0}, "energy_without_thermal_terms_by_ωB97M-V_kJ_per_mol": -147.8, "note": "By ωB97M-V, with the thermal terms, it lies under a neighbouring minimum, and so is no barrier from that side.", "centre": "Sc6", "centre's_charge": 1.39, "centre's_neighbours": [{"atoms": "Sc6–N5", "group": "NH₂(Sc), which leaves", "length_ang": 2.206, "bond_order": 0.46, "charge": -1.01, "hydrogen_bonds_accepted": 0}, {"atoms": "Sc6–O7", "group": "OH₂", "length_ang": 2.209, "bond_order": 0.33, "charge": -0.74, "hydrogen_bonds_accepted": 0, "angle_from_the_leaving_atom": 82}, {"atoms": "Sc6–O8", "group": "OH", "length_ang": 2.039, "bond_order": 0.57, "charge": -0.86, "hydrogen_bonds_accepted": 2, "angle_from_the_leaving_atom": 95}, {"atoms": "Sc6–F9", "group": "F", "length_ang": 1.94, "bond_order": 0.64, "charge": -0.62, "hydrogen_bonds_accepted": 0, "angle_from_the_leaving_atom": 98}, {"atoms": "Sc6–O10", "group": "O(O)", "length_ang": 2.227, "bond_order": 0.32, "charge": -0.48, "hydrogen_bonds_accepted": 1, "angle_from_the_leaving_atom": 99}, {"atoms": "Sc6–O13", "group": "OH₂", "length_ang": 2.266, "bond_order": 0.29, "charge": -0.7, "hydrogen_bonds_accepted": 0, "angle_from_the_leaving_atom": 168}], "other_changing_bonds": [{"atoms": "O4–H18", "length_ang": 1.2, "bond_order": 0.42}, {"atoms": "O10–H18", "length_ang": 1.218, "bond_order": 0.4}]}, "intermediate 1", {"point": "saddle 5", "what": "Between the two ends of its descents, Sc6–O11 goes from 2.21 to 2.09 Å and H17 moves from O11 to O4.", "unstable_mode_per_cm": "614i", "that_mode_mostly_changes": ["O4–H17", "O11–H17"], "free_energy_at_25_C_kJ_per_mol": {"ωB97M-V": -92.5, "PBE0-D3(BJ)": -77.7, "r²SCAN-D4": -105.2, "LC-ωPBE-D3(BJ)": -83.7, "ωB97M-V in C-PCM": -117.3}, "energy_without_thermal_terms_by_ωB97M-V_kJ_per_mol": -159.1, "centre": "Sc6", "centre's_charge": 1.38, "centre's_neighbours": [{"atoms": "Sc6–N5", "group": "NH₂(Sc), which leaves", "length_ang": 2.211, "bond_order": 0.45, "charge": -0.99, "hydrogen_bonds_accepted": 0}, {"atoms": "Sc6–O7", "group": "OH₂", "length_ang": 2.311, "bond_order": 0.26, "charge": -0.71, "hydrogen_bonds_accepted": 0, "angle_from_the_leaving_atom": 175}, {"atoms": "Sc6–F9", "group": "F", "length_ang": 1.957, "bond_order": 0.61, "charge": -0.64, "hydrogen_bonds_accepted": 0, "angle_from_the_leaving_atom": 95}, {"atoms": "Sc6–O10", "group": "O(O)", "length_ang": 2.051, "bond_order": 0.5, "charge": -0.56, "hydrogen_bonds_accepted": 2, "angle_from_the_leaving_atom": 92}, {"atoms": "Sc6–O11", "group": "O(O)", "length_ang": 2.15, "bond_order": 0.33, "charge": -0.52, "hydrogen_bonds_accepted": 1, "angle_from_the_leaving_atom": 98}, {"atoms": "Sc6–O12", "group": "OH", "length_ang": 2.064, "bond_order": 0.52, "charge": -0.91, "hydrogen_bonds_accepted": 1, "angle_from_the_leaving_atom": 90}], "other_changing_bonds": [{"atoms": "O4–H17", "length_ang": 1.207, "bond_order": 0.41}, {"atoms": "O11–H17", "length_ang": 1.207, "bond_order": 0.42}]}, {"point": "intermediate 3", "what": "an intermediate with the bond whole, and a new group other than water on the metal", "molecules": "Sc₂H₁₄NO₉F + H₂O", "free_energy_at_25_C_kJ_per_mol": {"ωB97M-V": -96.0, "PBE0-D3(BJ)": -78.9, "r²SCAN-D4": -106.1, "LC-ωPBE-D3(BJ)": -84.8, "ωB97M-V in C-PCM": -116.5}, "energy_without_thermal_terms_by_ωB97M-V_kJ_per_mol": -169.8, "centre": "Sc6", "centre's_charge": 1.38, "centre's_neighbours": [{"atoms": "Sc6–N5", "group": "NH₂(Sc), which leaves", "length_ang": 2.193, "bond_order": 0.47, "charge": -1.0, "hydrogen_bonds_accepted": 0}, {"atoms": "Sc6–O7", "group": "OH₂", "length_ang": 2.28, "bond_order": 0.28, "charge": -0.7, "hydrogen_bonds_accepted": 0, "angle_from_the_leaving_atom": 163}, {"atoms": "Sc6–F9", "group": "F", "length_ang": 1.965, "bond_order": 0.6, "charge": -0.65, "hydrogen_bonds_accepted": 0, "angle_from_the_leaving_atom": 97}, {"atoms": "Sc6–O10", "group": "O(O)", "length_ang": 2.017, "bond_order": 0.55, "charge": -0.56, "hydrogen_bonds_accepted": 1, "angle_from_the_leaving_atom": 97}, {"atoms": "Sc6–O11", "group": "O(O)", "length_ang": 2.068, "bond_order": 0.44, "charge": -0.58, "hydrogen_bonds_accepted": 1, "angle_from_the_leaving_atom": 102}, {"atoms": "Sc6–O12", "group": "OH₂", "length_ang": 2.194, "bond_order": 0.32, "charge": -0.76, "hydrogen_bonds_accepted": 0, "angle_from_the_leaving_atom": 82}]}, {"point": "saddle 6", "what": "Between the two ends of its descents, Sc6–N5 breaks and H21 moves from O8 to N5.", "unstable_mode_per_cm": "640i", "that_mode_mostly_changes": ["N5–H21", "O8–H21"], "free_energy_at_25_C_kJ_per_mol": {"ωB97M-V": -39.1, "PBE0-D3(BJ)": -35.1, "r²SCAN-D4": -64.2, "LC-ωPBE-D3(BJ)": -33.7, "ωB97M-V in C-PCM": -55.6}, "energy_without_thermal_terms_by_ωB97M-V_kJ_per_mol": -106.4, "centre": "Sc6", "centre's_charge": 1.43, "centre's_neighbours": [{"atoms": "Sc6–N5", "group": "NH₂(Sc), which leaves", "length_ang": 2.827, "bond_order": 0.13, "charge": -0.97, "hydrogen_bonds_accepted": 1}, {"atoms": "Sc6–O7", "group": "OH₂", "length_ang": 2.139, "bond_order": 0.38, "charge": -0.76, "hydrogen_bonds_accepted": 0, "angle_from_the_leaving_atom": 77}, {"atoms": "Sc6–O8", "group": "OH₂", "length_ang": 2.152, "bond_order": 0.36, "charge": -0.8, "hydrogen_bonds_accepted": 0, "angle_from_the_leaving_atom": 59}, {"atoms": "Sc6–F9", "group": "F", "length_ang": 1.92, "bond_order": 0.69, "charge": -0.6, "hydrogen_bonds_accepted": 0, "angle_from_the_leaving_atom": 154}, {"atoms": "Sc6–O10", "group": "O(O)", "length_ang": 2.02, "bond_order": 0.51, "charge": -0.55, "hydrogen_bonds_accepted": 1, "angle_from_the_leaving_atom": 101}, {"atoms": "Sc6–O11", "group": "O(O)", "length_ang": 2.008, "bond_order": 0.55, "charge": -0.55, "hydrogen_bonds_accepted": 1, "angle_from_the_leaving_atom": 91}], "other_changing_bonds": [{"atoms": "N5–H21", "length_ang": 1.435, "bond_order": 0.32}, {"atoms": "O8–H21", "length_ang": 1.118, "bond_order": 0.51}]}, "the products' complex"], "barrier_at_25_C_kJ_per_mol": {"ωB97M-V": 56.9, "PBE0-D3(BJ)": 43.8, "r²SCAN-D4": 41.9, "LC-ωPBE-D3(BJ)": 51.1, "ωB97M-V in C-PCM": 60.9}}, "net_reaction": {"about": "That bond's reaction with the neutral reagent, between separate molecules in the continuum with no explicit water, each at 1 mol/L but for water, which is pure. The form of [OH][Sc]([OH])(<-[OH2])[NH][Sc]([OH])(<-[OH2])[F] that is used has NH₂(Sc)(Sc) and OH(Sc) in place of the named form's NH(Sc)(Sc) and OH₂(Sc), since none was found that is clearly lower by ωB97M-V. The form of [NH2][Sc]([OH])([OH])<-[OH2] that is used has NH₃(Sc) and OH(Sc) in place of the named form's NH₂(Sc) and OH₂(Sc), since none was found that is clearly lower by ωB97M-V. Against eight measured equilibria, ωB97M-V's net reactions are 28 kJ/mol (109%) too favourable for the four in which HF replaces a borate's OH, and 6 (47%) off on average for the rest.", "smiles": "OO + [OH][Sc]([OH])(<-[OH2])[NH][Sc]([OH])(<-[OH2])[F] >> O[O][Sc]([OH])(<-[OH2])[F] + [NH2][Sc]([OH])([OH])<-[OH2]", "free_energy_at_25_C_kJ_per_mol": {"ωB97M-V": -64.2, "PBE0-D3(BJ)": -55.6, "r²SCAN-D4": -68.7, "LC-ωPBE-D3(BJ)": -57.8, "CCSD(T)": -65.4, "ωB97M-V in C-PCM": -62.6}, "energy_without_thermal_terms_by_ωB97M-V_kJ_per_mol": -56.5}, "starts_in_the_search": 10224, "series": ["M(OH)F(H₂O)–NHM(OH)₂(H₂O), in which what changes is the element M", "Sc(OH)F(H₂O)–NHSc(OH)₂(H₂O) with each etchant"], "structures_ang": {"the separate cluster": ["O 1.327 1.526 -0.744", "Sc -0.676 1.460 -0.039", "O -0.676 1.663 1.877", "O -1.820 2.627 -1.067", "N -1.142 -0.612 -0.414", "Sc 0.516 -1.972 -0.096", "O 0.380 -2.625 1.726", "O 2.148 -0.828 -0.343", "F 0.435 -3.358 -1.425", "H 1.531 1.845 -1.637", "H -1.062 2.280 2.512", "H -2.360 3.394 -0.833", "H -1.482 -0.716 -1.378", "H -1.925 -0.901 0.185", "H 0.114 -3.496 2.053", "H 1.775 0.596 -0.621", "H 2.917 -0.884 0.242"], "the reactants' complex": ["O -2.706 -1.861 -0.662", "Sc -0.883 -1.118 -0.661", "O -0.512 -2.537 -2.405", "O 0.053 -2.216 0.774", "N -1.254 0.559 0.732", "Sc 0.257 2.111 0.771", "O -0.206 2.606 -1.148", "O 2.063 1.258 0.351", "F -0.101 3.843 1.562", "O 1.567 -1.080 2.497", "O 2.799 -0.840 1.783", "O -1.268 0.487 -2.201", "O 0.691 1.407 2.880", "O 1.214 -0.589 -1.303", "H -3.076 -2.544 -1.235", "H 0.214 -2.381 -3.030", "H -0.471 -2.882 1.240", "H 0.965 -1.552 1.802", "H -1.424 0.178 1.666", "H -2.203 0.648 -2.399", "H 2.801 1.776 -0.003", "H -2.141 0.979 0.437", "H -0.890 1.374 -1.862", "H -0.675 3.427 -1.352", "H 2.585 -0.013 1.248", "H -1.269 -2.822 -2.942", "H -0.018 1.474 3.539", "H 0.970 0.449 2.859", "H 1.627 0.126 -0.724", "H 1.290 -0.266 -2.213"], "saddle 1": ["O -2.961 -1.748 0.226", "Sc -1.412 -0.798 -0.548", "O -1.898 -2.028 -2.397", "O 0.131 -2.293 -0.012", "N -0.718 0.254 1.283", "Sc 0.941 1.605 0.978", "O -0.550 2.673 -0.280", "O 2.038 1.382 -0.696", "F 0.982 3.302 1.907", "O 1.964 -0.906 0.958", "O 3.094 -0.929 0.038", "O 2.283 0.910 2.601", "O -2.202 0.950 -1.241", "O 0.314 -0.229 -1.953", "H -3.257 -1.602 1.135", "H -1.246 -2.126 -3.109", "H 0.944 -1.766 0.407", "H -0.128 -2.968 0.632", "H -0.492 -0.442 1.999", "H -1.029 3.382 0.175", "H 2.345 2.131 -1.226", "H -1.519 0.779 1.649", "H 1.959 0.826 3.511", "H -2.289 -2.907 -2.271", "H 2.313 -0.016 2.170", "H 2.946 -0.066 -0.429", "H -1.259 2.058 -0.692", "H -3.112 1.163 -0.989", "H 0.827 -0.997 -2.248", "H 0.991 0.406 -1.576"], "intermediate 1": ["O -0.974 2.287 -0.342", "Sc 0.836 1.375 -0.596", "O 2.089 2.802 -0.085", "O 2.494 -0.061 -1.118", "N 0.671 0.306 1.319", "Sc -1.133 -0.886 1.707", "O -0.680 -2.028 0.031", "O -2.975 -2.264 1.828", "F -0.607 -1.678 3.404", "O -2.495 0.564 0.740", "O -2.270 0.736 2.189", "O 1.885 -2.546 -0.393", "O -0.283 -0.198 -1.746", "O 1.084 2.113 -2.750", "H -1.013 3.159 0.075", "H 2.539 3.460 -0.631", "H 2.299 -2.792 0.448", "H 2.332 -1.012 -0.845", "H 1.500 -0.282 1.446", "H -1.256 -2.762 -0.226", "H -3.553 -2.142 2.599", "H -3.570 -2.264 1.061", "H 0.723 1.006 2.066", "H 1.212 3.066 -2.883", "H 0.912 -2.418 -0.183", "H 3.364 0.175 -0.763", "H -1.125 0.101 -2.119", "H -0.508 -0.975 -1.127", "H -1.926 1.316 0.309", "H 0.429 1.841 -3.413"], "saddle 2": ["O -1.385 2.042 0.363", "Sc 0.518 1.465 -0.112", "O 1.583 2.842 0.820", "O 1.410 -1.923 -1.551", "N 0.484 -0.078 1.437", "Sc -1.742 -1.767 1.010", "O 2.404 0.497 -0.924", "O -1.256 -1.125 3.026", "F -3.070 -3.071 1.456", "O -2.556 -0.788 -0.579", "O -2.848 0.051 0.595", "O -0.354 0.166 -1.719", "O -0.250 -2.860 0.248", "O 0.592 2.819 -1.951", "H -1.817 2.780 -0.090", "H 2.461 3.171 0.587", "H 3.164 0.511 -0.321", "H 1.686 -2.611 -2.174", "H 1.124 -0.846 1.212", "H 2.242 -0.455 -1.146", "H -0.487 -0.580 2.519", "H -1.849 -0.483 3.448", "H 0.974 0.428 2.186", "H 1.307 3.468 -2.037", "H 0.191 -0.635 -1.891", "H 0.817 -2.362 -0.861", "H -1.229 -0.177 -1.378", "H -0.358 -3.820 0.179", "H -2.248 0.928 0.474", "H 0.493 2.410 -2.826"], "the products' complex": ["O -0.154 -1.588 0.604", "Sc -1.037 0.006 1.880", "O -1.724 0.743 -0.122", "O 0.837 1.100 1.525", "N -2.999 -1.223 1.799", "Sc 1.478 0.057 -2.394", "O 1.261 2.230 -3.034", "O 2.146 0.833 -0.634", "F 2.078 -0.173 -4.245", "O 0.063 -1.334 -1.944", "O -0.546 -0.024 -2.273", "O -1.919 1.572 2.718", "O -0.395 -1.012 3.461", "O 3.045 -1.548 -2.002", "H 0.639 -2.040 0.927", "H -1.902 1.692 -0.198", "H 1.374 1.000 0.647", "H 0.800 2.403 -3.870", "H -3.409 -1.356 2.727", "H 0.866 2.837 -2.388", "H 3.072 1.072 -0.493", "H -1.248 0.464 -0.983", "H -3.717 -0.778 1.223", "H 3.060 -2.314 -2.599", "H -0.053 -1.499 -0.412", "H -2.022 1.702 3.670", "H 0.816 2.046 1.730", "H -0.630 -0.790 4.372", "H -2.852 -2.159 1.411", "H 3.073 -1.918 -1.105"], "saddle 3": ["O -2.870 -2.055 0.705", "Sc -1.346 -1.195 -0.209", "O -2.180 -2.133 -2.089", "O 0.168 -2.488 0.180", "N -0.681 0.211 1.344", "Sc 0.845 1.706 0.817", "O -0.259 2.108 -0.874", "O 2.630 1.766 -0.177", "F 0.526 3.377 1.722", "O 2.087 -0.870 0.723", "O 2.726 -0.749 -0.574", "O 1.990 1.082 2.696", "O -2.412 0.679 -0.891", "O 0.158 -0.414 -1.783", "H -2.999 -2.065 1.663", "H -3.129 -2.331 -2.133", "H 0.039 -3.181 0.842", "H 1.352 -1.561 0.542", "H -0.357 -0.335 2.147", "H -0.139 2.933 -1.364", "H 2.666 2.329 -0.963", "H -1.498 0.729 1.685", "H 2.474 0.268 2.465", "H -1.943 -1.757 -2.952", "H 2.652 1.699 3.045", "H 2.826 0.269 -0.583", "H -1.691 1.388 -0.950", "H -2.837 0.645 -1.761", "H 0.114 0.574 -1.719", "H 1.088 -0.632 -1.552"], "intermediate 2": ["O -2.094 -1.724 1.307", "Sc -1.843 -1.027 -0.597", "O -3.674 -1.353 -1.300", "O -0.190 -2.186 -0.893", "N -1.223 0.912 0.213", "Sc 0.690 0.977 1.272", "O 2.473 0.640 2.630", "O 1.757 1.621 -0.338", "F 0.440 2.613 2.261", "O 1.568 -1.014 0.473", "O 2.679 -0.802 -0.425", "O 0.721 1.350 -2.780", "O -0.312 -0.450 2.600", "O -1.435 -0.175 -2.635", "H -2.954 -1.698 1.749", "H -4.365 -1.734 -0.741", "H 0.132 -2.351 -1.790", "H 0.871 -1.535 -0.117", "H -1.942 1.209 0.882", "H 3.162 0.022 2.336", "H 2.292 2.426 -0.293", "H -1.215 1.633 -0.514", "H 1.123 1.461 -1.869", "H 2.941 1.410 2.991", "H 1.420 0.956 -3.323", "H 2.566 0.181 -0.589", "H -1.052 -1.018 2.152", "H 0.232 -1.051 3.131", "H -0.616 0.398 -2.722", "H -2.154 0.308 -3.069"], "saddle 4": ["O -1.872 -1.975 1.275", "Sc -1.835 -1.068 -0.546", "O -3.721 -1.359 -1.042", "O -0.046 -2.058 -1.019", "N -1.233 0.808 0.370", "Sc 0.777 0.849 1.279", "O -0.134 -0.661 2.608", "O 1.673 1.705 -0.340", "F 0.536 2.417 2.396", "O 1.637 -0.973 0.333", "O 2.733 -0.679 -0.571", "O 0.668 1.318 -2.768", "O 2.647 0.576 2.530", "O -1.541 -0.110 -2.544", "H -2.699 -2.135 1.751", "H -4.099 -1.204 -1.918", "H 0.248 -2.080 -1.942", "H 0.822 -1.546 -0.370", "H -1.895 1.031 1.121", "H -0.847 -1.249 2.153", "H 2.119 2.561 -0.273", "H -1.299 1.587 -0.291", "H 0.506 2.185 -3.171", "H 0.458 -1.256 3.092", "H 1.039 1.512 -1.856", "H 2.589 0.299 -0.700", "H 2.692 0.933 3.431", "H 3.073 -0.295 2.562", "H -0.717 0.455 -2.655", "H -2.279 0.411 -2.894"], "saddle 5": ["O 1.982 1.460 0.054", "Sc 1.410 -0.479 -0.752", "O 0.514 -2.404 -1.322", "O 0.724 -1.082 1.175", "N -0.393 0.600 -1.338", "Sc -1.659 1.512 0.227", "O -2.949 2.634 1.782", "O -1.895 -2.638 -0.304", "F -2.945 2.307 -1.015", "O -2.350 -0.317 0.848", "O -1.291 0.088 1.797", "O -0.079 2.707 0.804", "O 3.342 -1.297 0.113", "O 2.398 -0.435 -2.461", "H 2.678 1.499 0.728", "H 0.470 -2.610 -2.268", "H -0.304 -0.541 1.502", "H 0.653 -2.023 1.383", "H -0.114 1.358 -1.970", "H -3.913 2.576 1.683", "H -2.047 -1.764 0.176", "H -1.989 -3.326 0.372", "H -0.977 -0.019 -1.910", "H 1.182 2.036 0.394", "H 3.133 -0.980 -2.770", "H -0.086 3.633 0.521", "H 3.489 -1.293 1.072", "H -2.774 2.442 2.718", "H 4.196 -1.083 -0.295", "H -0.407 -2.561 -0.944"], "intermediate 3": ["O 2.049 1.175 0.821", "Sc 1.573 -0.323 -0.479", "O 0.753 -2.087 -1.620", "O 0.444 -1.331 1.138", "N -0.170 0.824 -1.179", "Sc -1.766 1.389 0.216", "O -3.025 2.503 1.756", "O -1.748 -2.581 -0.906", "F -2.889 2.367 -1.066", "O -2.646 -0.424 0.312", "O -1.800 -0.217 1.519", "O -0.121 2.451 1.206", "O 3.114 -1.810 0.345", "O 2.857 0.031 -1.935", "H 2.803 1.752 0.635", "H 0.821 -2.035 -2.585", "H -0.496 -0.927 1.306", "H -2.370 -2.765 -1.625", "H 0.199 1.691 -1.584", "H -2.776 2.456 2.693", "H -2.099 -1.751 -0.453", "H 0.327 -2.291 1.084", "H -0.606 0.331 -1.965", "H -0.214 2.713 2.134", "H 3.337 -0.600 -2.488", "H 0.797 1.991 1.104", "H 3.085 -2.027 1.291", "H -3.273 3.427 1.596", "H 4.046 -1.635 0.142", "H -0.206 -2.298 -1.413"], "saddle 6": ["O -0.973 1.144 -1.216", "Sc 1.054 0.221 -1.072", "O 1.427 2.005 0.255", "O 2.989 -0.056 -1.415", "N 0.926 -0.876 0.848", "Sc -1.802 -1.545 1.176", "O -1.257 -2.594 -0.608", "O -0.388 -1.895 2.759", "F -3.240 -2.683 1.746", "O -2.687 0.062 0.330", "O -2.241 0.338 1.720", "O 1.284 1.686 -2.804", "O 0.265 -1.331 -2.140", "O -0.650 2.443 1.822", "H -1.004 2.100 -1.062", "H 1.642 2.830 -0.205", "H 2.027 1.564 -3.415", "H 3.533 -0.571 -0.804", "H 1.513 -1.688 0.624", "H -1.917 -3.109 -1.096", "H 0.308 -1.423 2.023", "H -0.417 -1.335 3.550", "H 1.535 -0.268 1.408", "H -0.427 2.542 2.759", "H 0.512 1.891 -3.355", "H 0.662 2.217 0.871", "H -0.635 -2.111 -1.304", "H 0.890 -1.931 -2.571", "H -1.683 0.736 -0.598", "H -1.246 1.634 1.774"]}, "run_times": ["search by a learned potential (OrbMol-v2) plus a model of solvation (30 atoms): 910 s on 32 vCPUs (AMD EPYC).", "convergence of saddles, with the descents to their ends, by B3LYP-D4 in C-PCM water, in PySCF, 15 runs (30 atoms): 747 to 2,884 s each on 16 vCPUs (AMD EPYC, Intel Xeon).", "relaxation of the lowest candidates by B3LYP-D4 in C-PCM water, in PySCF, 11 runs (30 atoms): 393 to 799 s each on 16 vCPUs (AMD EPYC, Intel Xeon).", "search by a learned potential (OrbMol-v2) plus a model of solvation, 10 runs (11 to 30 atoms): 44 to 1,546 s each on 16 vCPUs (AMD EPYC, Intel Xeon).", "vibrations by B3LYP-D4 in C-PCM water, in PySCF, 15 runs (30 atoms): 873 to 1,744 s each on 32 vCPUs (AMD EPYC, Intel Xeon).", "def2-TZVPD single points in PySCF, in four functionals in SMD water, and in ωB97M-V also in C-PCM and a vacuum, 25 runs (30 atoms): 946 to 1,903 s each on 8 vCPUs (AMD EPYC, Intel Xeon).", "relaxation of the lowest candidates by B3LYP-D4 in C-PCM water, in PySCF (17 atoms): 390 s on 8 vCPUs (AMD EPYC).", "vibrations by B3LYP-D4 in C-PCM water, in PySCF (17 atoms): 359 s on 16 vCPUs (AMD EPYC).", "relaxation of the lowest candidates by B3LYP-D4 in C-PCM water, in PySCF, 4 runs (4 to 13 atoms): 19 to 198 s each on 4 vCPUs (AMD EPYC).", "vibrations by B3LYP-D4 in C-PCM water, in PySCF, 4 runs (4 to 13 atoms): 13 to 184 s each on 4 vCPUs (AMD EPYC, Intel Xeon).", "search by a learned potential (OrbMol-v2) plus a model of solvation, 2 runs (4 to 10 atoms): 60 to 258 s each on 4 vCPUs (AMD EPYC).", "def2-TZVPD single points in PySCF, in four functionals in SMD water, and in ωB97M-V also in C-PCM and a vacuum, 5 runs (4 to 17 atoms): 22 to 539 s each on 4 vCPUs (AMD EPYC, Intel Xeon)."]}